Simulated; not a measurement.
{"fragment": "Si", "formula": "Si", "face": "RuAl(100)", "about": "Part of a survey of atoms and small clusters of C, B, Si and P, some with N or O, which a precursor or co-reactant might leave in the thermal atomic layer deposition of RuAl on itself. The slab was cut from the crystal at rev-vdW-DF2's lattice (a = 2.993 Å), and is 8.8 Å thick, with its lowest 57% of atoms held and Al outermost. In rev-vdW-DF2 it had the lowest surface energy of 8 endings of 5 low-index faces that aren't polar, each in its smallest cell, at chemical potentials midway between those of the film's equilibria with its two neighbouring solids. In rev-vdW-DF2's tests of this slab with Cl, CO and an adatom, a finer k-mesh than the energies' moved an energy of adsorption by up to 0.02 eV (0.9%), a wider cell (where the site was the same) by 0.02 eV (0.9%), and more held layers by 0.02 eV (1.2%), where the percentages are of those energies' mean size.", "method": "Plane-wave PAW DFT. rev-vdW-DF2 made the structures and vibrations, from starts that learned potentials proposed, and r²SCAN+rVV10, optB88-vdW and RPBE are single points on those structures. optB88-vdW is close kin to rev-vdW-DF2, so their agreement shows little, and RPBE has no dispersion, so it binds large fragments too weakly. A star marks what is adsorbed. Each fragment is alone in its cell on a clean face, where a film that grows is crowded and rough. Energies are electronic, with no zero-point energy unless they say so. The slab is Al48Ru36, with its lowest 48 atoms held, in a cell of 1.07 nm² by 22.5 Å, with a dipole correction. Its k-mesh is 2×2 shifted for structures and 3×3 for energies, which are extrapolated from a Gaussian smearing of 0.2 eV. Each energy had a search for lower electronic states. rev-vdW-DF2's also tested for a magnet, and the other methods have spin only where it found one. Free molecules and solids were relaxed in rev-vdW-DF2 too, in cells and meshes of their own, and each method has one cutoff for them and the slab. Atoms count as bonded within 1.22 times the sum of their covalent radii plus 0.1 Å, and hollows of different stacking aren't told apart. Wavenumbers are with the slab held still, so by the reduced mass the stretch of a bond to one of its atoms is too low, by up to about half where that atom is much the lighter.", "search": "The learned potential PET-MAD relaxed 32 starts, which were made by docking it at random sites. Another learned potential relaxed 48 more starts. DFT relaxed 2 of the proposed structures.", "known_errors": ["Against 9 binding energies of H, O and small molecules on Ru, Rh and Ir, derived from measurements, the mean absolute error was 0.33 eV (29% of the mean size) in rev-vdW-DF2, 0.49 (43%) in r²SCAN+rVV10, 0.33 (29%) in optB88-vdW and 0.29 (25%) in RPBE. In rev-vdW-DF2, all of them were too strong. RPBE's error is mostly that of NH₃ and two alkanes, which it binds too weakly or not at all. In rev-vdW-DF2, 7 differences between them of over 0.2 eV (0.61 on average) were 25% off, and 100% had the right sign. So rev-vdW-DF2 missed our pass mark (0.2 eV and 25%, with differences under 50% off and 85% right in sign). Trends between faces are barely tested. No measured case had a halogen, a precursor or a large ligand, or was on Mo or a compound.", "No measured case had B, Si, P, a bare cluster or a C–C scission, and the error in an energy of formation grows with each atom.", "A random 75 early fragments were searched again, about three times as hard and from another seed. In rev-vdW-DF2 that found a state over 0.1 eV lower (3% of a mean formation energy) in 6 of them, by at most 0.8 eV. The larger ones among them had had about 50 to 65 starts on PET-MAD, where later ones have 112."], "formation_energy_eV": {"reaction": "SiH4(g) → Si* + 2 H2(g)", "rev-vdW-DF2": 0.03, "r²SCAN+rVV10": 0.21, "optB88-vdW": 0.1, "RPBE": 0.08, "range": "0.18 eV, 171% of their mean size (0.18 eV without RPBE)", "signs": "too near zero to tell"}, "in_rev-vdW-DF2": {"bonded": "Si to 4 Al and 1 Ru", "bonds_to_the_slab_Å": {"Si1–Al(s)": [2.55, 2.55, 2.55, 2.55], "Si1–Ru(s)": [3.0]}, "bader_charge_e": -1.57, "work_function_eV": {"clean": 3.36, "with_it": 4.0}, "d_band_centre_of_the_bonded_atoms_when_clean_eV": -1.24, "largest_move_of_a_slab_atom_Å": 0.13, "wavenumbers_cm-1": "208 210 251", "structure_Å": "Si1 0.00 0.00 1.62; Ru(s) 0.00 0.00 -1.39; Al(s) -0.41 2.01 0.11; Al(s) 2.02 0.40 0.11; Al(s) -2.02 -0.40 0.11; Al(s) 0.41 -2.01 0.11"}, "run_times": ["a search for a fragment's poses with the learned potential PET-MAD (85 atoms): 57 s on 16 vCPUs (AMD EPYC).", "relaxations with a learned potential, and not DFT (85 atoms): 4 s on one shared H100.", "rev-vdW-DF2 relaxation of a slab, 3 runs (84 to 85 atoms): 28 to 96 s each on 16 vCPUs (AMD EPYC, Intel Xeon).", "rev-vdW-DF2 single point on a slab, with a search for lower electronic states, 3 runs (84 to 85 atoms): 15 to 239 s each on 16 vCPUs (AMD EPYC, Intel Xeon).", "r²SCAN+rVV10 single point on a slab, with a search for lower electronic states, 2 runs (84 to 85 atoms): 132 to 141 s each on 16 vCPUs (AMD EPYC, Intel Xeon).", "optB88-vdW single point on a slab, with a search for lower electronic states, 2 runs (84 to 85 atoms): 25 to 29 s each on 16 vCPUs (AMD EPYC).", "RPBE single point on a slab, with a search for lower electronic states, 2 runs (84 to 85 atoms): 26 to 34 s each on 16 vCPUs (AMD EPYC, Intel Xeon).", "rev-vdW-DF2 force constants of an adsorbate by finite differences in the DFT code (85 atoms): 224 s on 16 vCPUs (Intel Xeon)."]}